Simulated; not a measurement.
{"formula": "BaNd2CuO5", "space_group": "P4/mbm", "property": "relaxed structure and ground state", "method": {"name": "PBE+D3", "program": "our DFT code", "in_general": "The crystal is relaxed with density functional theory in our DFT code, a plane-wave PAW code, using PBE+D3, with spin. That is PBE, a GGA functional, with the D3(BJ) correction for dispersion forces. DFT starts from a learned potential's guess (PET-MAD or PET-OMat) where that lies near the starting structure, and from the starting structure too where the guess goes far. A few collinear magnetic orders are tried wherever a moment survives, and the relaxation keeps the starting symmetry unless such an order lowers it. All this is at 0 K, for perfectly ordered crystals, without zero-point energy, spin–orbit coupling or a Hubbard U.", "caveats": ["Holding 4f in the core can leave false steps in formation energy against La and Lu, which keep it in the valence. We haven't measured them in PBE+D3. A frozen 4f shell overstates the lanthanides' contraction. In our r²SCAN tests against measured cells, insulators' volumes were typically 2% too large with Pr or Nd and 1 to 2% too small with Dy to Tm, against 0.5% too large with Y, La or Lu.", "Our PAW files hold the 4f electrons of Nd in the core, as those of a trivalent ion, so its 4f moments and levels are left out unless a method treats that shell by name."]}, "notes": ["Nd is calculated as trivalent, with its 4f electrons held in the core, so their moment and levels are left out. Its PAW file is pslibrary's, regenerated by Quantum ESPRESSO 7.5's atomic code with an added f projector that was set by agreement with VASP.", "Holding 4f in the core can leave false steps in formation energy against La and Lu, which keep it in the valence. We haven't measured them in PBE+D3. A frozen 4f shell overstates the lanthanides' contraction. In our r²SCAN tests against measured cells, insulators' volumes were typically 2% too large with Pr or Nd and 1 to 2% too small with Dy to Tm, against 0.5% too large with Y, La or Lu."], "values": {"volume_Å3_per_atom": 14.59, "density_g_per_cm3": 7.2, "formation_energy_eV_per_atom": -2.637, "band_gap_eV": 0.95, "least_direct_gap_eV": 0.98, "magnetic_order_without_4f_moments": "antiferromagnetic", "net_spin_moment_without_4f_moments_μB_per_formula_unit": 0.0, "largest_atomic_spin_moment_without_4f_moments_μB": 0.55}, "structure": {"cell": {"a": 6.71, "c": 5.832}, "sites": [["Ba", "2a", 0, 0, 0], ["Nd", "4h", 0.1722, 0.6722, 0.5], ["Cu", "2d", 0, 0.5, 0], ["O", "2b", 0, 0, 0.5], ["O", "8k", 0.3602, 0.8602, 0.2417]], "relaxed_in": "PBE+D3", "starting_structure": "a measured one from the Crystallography Open Database", "before_relaxation": {"space_group": "P4/mbm", "cell": {"a": 6.703, "c": 5.819}, "sites": [["Ba", "2a", 0, 0, 0], ["Nd", "4h", 0.1739, 0.6739, 0.5], ["Cu", "2d", 0, 0.5, 0], ["O", "2b", 0, 0, 0.5], ["O", "8k", 0.362, 0.862, 0.237]]}}, "measured": ["Measured at an unlisted temperature: a = 6.703 Å and c = 5.819 Å (Monatshefte für Chemie 117, 465, 1986; COD 2002119). The relaxed volume is 0.4% larger. In the measured cell, the relaxed fractional coordinates put every atom within 0.04 Å of its measured place."], "notes_on_the_results": {"notes": ["Relaxed BaNd₂CuO₅: space group P4/mbm, 18 atoms in the primitive cell, 14.59 Å³ per atom, 7.20 g/cm³", "Neighbours: Ba has 10 O (2 at 2.92 and 8 at 2.95 Å). Nd has 8 O (2 at 2.33, 2 at 2.48 and 4 at 2.59 Å). Cu has 4 O at 1.94 Å [CuO₄ square, angles 87 to 93°]. O1 has 4 Nd at 2.48 Å and 2 Ba at 2.92 Å. O2 has 1 Cu at 1.94 Å, 3 Nd (1 at 2.33 and 2 at 2.59 Å) and 2 Ba at 2.95 Å. The shortest Nd–Nd distance is 3.27 Å, Nd–Cu 3.34 Å, Ba–Cu 3.36 Å and Ba–Nd 3.83 Å.", "Formation energy: −2.637 eV per atom, from bcc Ba (space group Im-3m), double hcp Nd (space group P6_3/mmc), fcc Cu (space group Fm-3m) and O₂ molecules.", "Magnetism: undecided, since the lowest states are too close to rank with confidence. One has a net moment of 1.0 μB per formula unit, and the results here are for another, which is antiferromagnetic, with no net moment. Spins are opposed in all of the Cu–Cu pairs at 4.74 Å and in all at 5.83 Å. The moments within atomic spheres, whose radii are about 0.4 of each atom's shortest bond and so grow with it, are Cu ±0.55, O2 ±0.10 μB. Nd's 4f moment is left out, since its 4f electrons are held in the core.", "This is the lowest state found from nine collinear starts. On the structure relaxed from parallel spins, rougher runs with fewer k-points give the states these energies in meV per Cu, by the share of Cu–Cu pairs that are opposed: this order (all at 4.74 Å, all at 5.83 Å and none at 6.71 Å), −0.4; parallel, 0; half at 4.74 Å, all at 5.83 Å and all at 6.71 Å, +0.3; half at 4.74 Å, all at 5.83 Å and half at 6.71 Å, +0.4. With the full k-points, and relaxed only where that promised a gain, this state lies 0.4 meV per Cu below parallel spins. This order promised next to none, so its structure is the one to which the parallel start relaxed. The gap depends on the order: in PBE+D3 and on the same k-points, the other state, with a net moment of 1.0 μB per formula unit, has a gap that is 0.12 eV narrower. The list leaves out further states, from +0.6 up.", "Band gap (PBE+D3): 0.95 eV, indirect. The least direct gap is 0.98 eV. That is in the zone of the magnetic cell, which is twice as large as the crystal's primitive cell and folds its bands."]}, "run_times": {"this_calculation": ["The learned potential PET-OMat, first guess at the structure, which DFT may not use (18 atoms): 7 s on 4 vCPUs (AMD EPYC).", "Our DFT code, PBE+D3 single point, 15 runs: from 3 s (18 atoms, 48 k-points, light settings) to 42 s (36 atoms, 3×3×3 k-mesh, spin-polarised, light settings) on 4 vCPUs, summing to 4.3 min.", "Our DFT code, PBE+D3 single point (36 atoms, 72 k-points, spin-polarised): 35 s on 16 vCPUs (Intel Xeon).", "Our DFT code, PBE+D3 relaxation (18 atoms, 72 k-points, spin-polarised, 6 steps): 46 s on 16 vCPUs (Intel Xeon).", "Our DFT code, PBE+D3 single point with band energies, 2 runs (36 atoms, 72 k-points, spin-polarised): 25 s (bands at 29 k-points) and 33 s (bands at 47 k-points) on 16 vCPUs (AMD EPYC).", "s-dftd3, D3 dispersion energies at several volumes (18 atoms): 1 s on 4 vCPUs (Intel Xeon).", "Together these used 55 vCPU-minutes."]}}